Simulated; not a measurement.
{"property": "formation energy and charge levels of a defect in a 2D semiconductor or insulator", "host": "monolayer MoTe₂ (2H)", "formula": "MoTe2", "defect": "Cd on a site of Te", "symbol": "Cd_Te", "series": ["Atoms on a site of Te, in monolayer MoTe₂, with what is put in changing", "Monolayers with Cd on the site of an anion, with the host changing"], "method": "Plane-wave PAW DFT in our DFT code, on a free-standing monolayer that repeats only in its plane, with no symmetry and no vibrations. r²SCAN+rVV10 made 72 rough relaxations in a cell of 36 sites at one k-point, from different sites, remade bonds, random moves and net spins, and from the lowest neutral shapes among 120 relaxations in a learned potential. The search had no starts from the learned potential PET-MAD. In 3,051 other cases its starts gave a neutral form over 0.1 eV (4% of a typical gap) below the other first starts' in 1.0%, and such a form of another defect in 2.4%. That test covered only neutral states. r²SCAN+rVV10 relaxed the lowest few at each charge in the main cell of 108 sites at Γ, and HSE06, which has no dispersion here, relaxed the lowest few of those, and each charge's shape at the next. r²SCAN+rVV10 also tried HSE06's lowest. rev-vdW-DF2 relaxed only r²SCAN+rVV10's lowest, or failing that HSE06's. Each of these three functionals has its own lattice, which is held. Forces were brought under 0.025 eV/Å. The charges from −2 to +2 were tried. The screened hybrid is a single point on HSE06's structure. It is r²SCAN with a share of exact exchange that follows the sheet's calculated screening, from 5% at short range to 100% at long range. Spin–orbit coupling is only in the values that name it, which are single points with any moment along the normal. Each listed charge's lowest state in the main cell was tested by our DFT code's search for lower electronic states. A charged cell is corrected to a lone defect by our own form of the dielectric-slab correction (after Komsa and others, Phys. Rev. X 4, 031044), with r²SCAN+rVV10's static polarisabilities and the far atoms' potentials.", "lab_check_and_known_error": "This kind missed its lab check for levels, sites and ionisation energies, and passed it for the type of doping. The levels were measured by tunnelling in Mo and W dichalcogenides on substrates, while these sheets are free, and are themselves uncertain by 0.1 to 0.35 eV. With spin–orbit shifts added, HSE06's one-electron levels missed 21 measured depths by 0.30 eV on average (14% of the gap, against a mark of 10%), mostly by being shallower, and ordered 87% of clearly different pairs rightly. Its charge transition levels missed 12 by 0.29 eV (15%), the screened hybrid's by 0.27 (14%), and both ordered only 55% rightly. HSE06 had the measured type of doping in 24 of 26 cases, and the site, shape or spin in 10 of 14, some of them measured on thicker crystals, and two hosts' ionisation energies missed by 3% on average. Before doubtful measurements were set aside those were 25 of 29, 10 of 15 and, for three hosts, 6%. No formation energy was checked against a measurement. In r²SCAN+rVV10, and mostly in Mo and W dichalcogenides, a cell about twice as large moved formation energies and levels by 0.02 eV on average (under 1% of the mean energy or gap), though a shallow carrier's can move by 0.2. In that functional VASP repeated 49 formation energies to 0.02 eV on average (0.7% of their mean size), and 99 levels to under 0.01 eV (0.3% of the gap). In 59 cases from across this kind, a search with three times the starts found an HSE06 state that was over 0.1 eV lower (4% of a typical gap) at 10 of 195 charges, by up to 0.85 eV, though at none in a Mo or W dichalcogenide.", "definitions": "A defect counts as named while its guests stay near their sites and no other atom leaves its own by most of a bond. Other defects of the same atoms, such as swaps, weren't searched in full. Charge transition levels are thermodynamic, between the lowest shapes and spins found at each charge, and include the weakly screened energy of charging a sheet in vacuum. Of the band gaps, only the screened hybrid's and G₀W₀'s have that energy too, so a level just beyond another method's edge (a negative depth) can be inside a free sheet's gap. The screened hybrid's depths can be a few tenths of an eV too large, as its gap is mostly wider than G₀W₀'s and lacks spin–orbit coupling. A substrate or a dielectric would narrow the gap, and make donors and acceptors shallower. A carrier spreads over the cell if its mean weight on the outer half of the atoms is over 60% of that on all. A charge that is only such a carrier isn't counted, and a method that doesn't hold a charge has no value for its levels. A defect that is positive at mid-gap acts as a donor, and one that is negative as an acceptor, while a neutral one may still be a deep trap. There two charges are given where a level lies within 0.1 eV, and a neutral defect's spread carrier counts as given up. The screening length is 2π times the in-plane polarisability. One-electron levels are Kohn–Sham eigenvalues above that method's valence band, aligned by the far atoms with no charge correction. They're among the ten bands on either side of the last filled one, less those that spread over the cell. Without spin or spin–orbit coupling each holds two electrons. HSE06's solid reservoirs have r²SCAN+rVV10's cells, which are scaled to its own minimum unless they hold layers, chains or molecules. In a limit that is rich in one of the host's elements, the monolayer sets the other's, and no further compound is considered. A method in which the monolayer is unstable against its elements has no such limits. Heights count from the bent sheet, and nearest atoms are in Å from the defect's middle, with z along the normal. Moments are Hirshfeld's. A small v is a vacancy.", "notes": ["Cd_Te(-1) has opposed moments in HSE06, which favours them, so it may be a broken-symmetry stand-in for the true spin state. Its largest moment is 0.8 μB there, and 0.6 in r²SCAN+rVV10.", "In HSE06 the level to the charge +2 lies well inside the valence band, and isn't listed.", "In HSE06 the level to the charge -2 lies well inside the conduction band, and isn't listed.", "In HSE06 the charge +1 is stable over less than 0.15 eV, which is within the method's error."], "host_values": {"lattice_constants_Å": {"HSE06": [3.512], "r²SCAN+rVV10": [3.54], "rev-vdW-DF2": [3.538]}, "bonds_in_HSE06_Å": {"Mo–Te": [2.7]}, "band_gap_eV": {"HSE06": 1.57, "screened hybrid": 1.9, "r²SCAN+rVV10": 1.17, "rev-vdW-DF2": 1.11, "r²SCAN+rVV10 with spin–orbit coupling": 1.04, "G₀W₀ from r²SCAN, on HSE06's structure": 1.67}, "valence_band_from_the_vacuum_eV": {"HSE06": -5.22, "screened hybrid": -5.4, "r²SCAN+rVV10": -5.08, "rev-vdW-DF2": -5.08, "r²SCAN+rVV10 with spin–orbit coupling": -4.95}, "static_screening_length_in_r²SCAN+rVV10_Å": 67.6, "carriers_trapped_by_the_perfect_sheet": {"about": "In the same cells and methods, the sheet with no defect was searched for a pair of holes or of electrons that traps itself, from joined atoms and broken bonds, and in HSE06 for a single carrier, from a few distortions. A positive depth means that they are lower trapped than in the band, and a negative one that the state is metastable. No barrier to trapping was calculated, and none of this was checked against a measurement.", "states": [{"carriers": "an electron", "structure_in_HSE06": "No bond is made or broken. The largest moment is 0.78 μB, on Mo.", "transition": "(0/-1)", "below_the_conduction_band_eV": {"HSE06": -0.06, "screened hybrid": 0.02}}, {"carriers": "two electrons", "structure_in_HSE06": "No bond is made or broken. The largest moment is 0.80 μB, on Mo.", "transition": "(0/-2)", "below_the_conduction_band_eV": {"HSE06": -0.33, "screened hybrid": -0.24}}]}, "formation_energy_eV_per_formula_unit": {"HSE06": -1.0, "r²SCAN+rVV10": -0.66, "rev-vdW-DF2": -0.53}}, "formation_energy_when_neutral_eV": {"from hcp Cd and solid Te (P3_121)": {"HSE06": 2.35, "r²SCAN+rVV10": 2.44, "rev-vdW-DF2": 2.39}, "on the two limits": "They are lower bounds, since a guest's own compounds with the host's elements may form first, which can raise them by several eV.", "Mo-rich, with Cd from hcp Cd": {"HSE06": 1.85, "r²SCAN+rVV10": 2.11, "rev-vdW-DF2": 2.12}, "Te-rich, with Cd from hcp Cd": {"HSE06": 2.35, "r²SCAN+rVV10": 2.44, "rev-vdW-DF2": 2.39}}, "charge_with_the_Fermi_level_at_mid_gap": {"HSE06": "0", "screened hybrid": "0", "r²SCAN+rVV10": "0", "rev-vdW-DF2": "0"}, "charges_stable_within_the_gap": {"HSE06": [1, 0, -1], "screened hybrid": [1, 0, -1]}, "charge_transition_levels": [{"transition": "(+1/0)", "from_the_vacuum_eV": {"HSE06": -5.08, "screened hybrid": -5.02, "r²SCAN+rVV10": -5.06, "rev-vdW-DF2": -4.97, "r²SCAN+rVV10 with spin–orbit coupling": -5.04}, "above_the_valence_band_eV": {"HSE06": 0.13, "screened hybrid": 0.38, "r²SCAN+rVV10": 0.01, "rev-vdW-DF2": 0.11, "r²SCAN+rVV10 with spin–orbit coupling": -0.09}, "below_the_conduction_band_eV": {"HSE06": 1.44, "screened hybrid": 1.53, "r²SCAN+rVV10": 1.16, "rev-vdW-DF2": 1.0, "r²SCAN+rVV10 with spin–orbit coupling": 1.13}}, {"transition": "(0/-1)", "from_the_vacuum_eV": {"HSE06": -3.97, "screened hybrid": -3.96, "r²SCAN+rVV10": -4.05, "rev-vdW-DF2": -4.16, "r²SCAN+rVV10 with spin–orbit coupling": -4.04}, "above_the_valence_band_eV": {"HSE06": 1.25, "screened hybrid": 1.43, "r²SCAN+rVV10": 1.02, "rev-vdW-DF2": 0.92, "r²SCAN+rVV10 with spin–orbit coupling": 0.9}, "below_the_conduction_band_eV": {"HSE06": 0.32, "screened hybrid": 0.47, "r²SCAN+rVV10": 0.15, "rev-vdW-DF2": 0.19, "r²SCAN+rVV10 with spin–orbit coupling": 0.13}}], "agreement_of_the_methods": "HSE06, r²SCAN+rVV10 and rev-vdW-DF2 agree on the sign of the formation energy from the elements, and span 0.09 eV, or 4% of the largest. HSE06, screened hybrid, r²SCAN+rVV10 and rev-vdW-DF2 agree on its charge at mid-gap. From the vacuum, the 4 functionals' (+1/0) levels span 0.11 eV, or 7% of HSE06's gap. From the vacuum, the 4 functionals' (0/-1) levels span 0.20 eV, or 13% of HSE06's gap.", "states": [{"charge": 1, "method": "HSE06", "net_spin_μB": 1, "structure": "One Cd lies 0.19 Å outwards and 0.09 Å sideways from a site of Te, with 3 Mo at 2.85 (×2) and 2.87 Å and 1 Te at 3.38 Å.", "largest_moments_μB": ["Mo 0.78", "Mo 0.43", "Mo -0.18", "Mo -0.11", "Mo -0.07", "Cd 0.06", "Mo -0.06"], "Bader_charges_e": ["Cd +0.34"], "one_electron_levels_in_the_gap_eV": {"HSE06": ["0.01: up, filled, 62% on Mo, 33% on Te, 5% on Cd", "0.80: up, empty, 64% on Mo, 28% on Te, 9% on Cd", "1.35: up, empty, 39% on Mo, 38% on Cd, 23% on Te", "0.93: down, empty, 62% on Mo, 28% on Te, 10% on Cd", "1.11: down, empty, 62% on Mo, 28% on Te, 10% on Cd", "1.47: down, empty, 46% on Mo, 30% on Cd, 24% on Te"], "r²SCAN+rVV10 with spin–orbit coupling": ["0.33: empty", "0.46: empty", "0.57: empty", "0.91: empty"]}, "charge_correction_eV": 0.68, "nearest_atoms": ["Cd 0.00 0.00 1.94", "Mo 1.82 0.97 -0.06", "Mo 0.16 -2.01 -0.07", "Mo -1.69 1.08 -0.10", "Te -3.38 0.02 1.76", "Te -1.62 -2.99 1.76", "Te 1.81 2.99 1.76", "Te -1.65 3.03 1.78", "Te 3.55 -0.01 1.78", "Te 1.85 -3.00 1.79", "Te 0.07 0.01 -1.85"]}, {"charge": 0, "method": "HSE06", "net_spin_μB": 2, "structure": "One Cd lies 0.07 Å outwards from a site of Te, with 3 Mo at 2.83 Å.", "largest_moments_μB": ["Mo 0.73", "Mo 0.73", "Mo 0.73", "Mo -0.14", "Mo -0.14", "Mo -0.14", "Cd 0.12"], "Bader_charges_e": ["Cd +0.30"], "one_electron_levels_in_the_gap_eV": {"HSE06": ["0.04 (×2): up, filled, 58% on Mo, 36% on Te, 6% on Cd", "1.49: up, empty, 38% on Cd, 38% on Mo, 24% on Te", "1.32 (×2): down, empty, 63% on Mo, 27% on Te, 10% on Cd"], "r²SCAN+rVV10 with spin–orbit coupling": ["0.02 (×2): filled", "0.78: empty", "0.82: empty"]}, "nearest_atoms": ["Cd 0.00 0.00 1.82", "Mo -1.81 1.05 -0.09", "Mo 1.80 1.05 -0.09", "Mo 0.00 -2.08 -0.10", "Te 1.74 -3.01 1.76", "Te 3.47 0.00 1.77", "Te -1.74 -3.01 1.76", "Te -3.48 0.00 1.77", "Te -1.74 3.02 1.77", "Te 1.73 3.02 1.77", "Te 0.00 0.01 -1.81"], "next_states_found": [{"higher_by_eV": {"HSE06": 0.15}, "net_spin_μB": 0, "structure": "One Cd lies 0.10 Å outwards from a site of Te, with 3 Mo at 2.81, 2.83 and 2.89 Å. Its moments are opposed (a broken-symmetry state), so this isn't a true gap between multiplets."}, {"higher_by_eV": {"HSE06": 0.34}, "net_spin_μB": 0, "structure": "One Cd lies 0.10 Å outwards and 0.12 Å sideways from a site of Te, with 3 Mo at 2.78 and 2.83 (×2) Å."}]}, {"charge": -1, "method": "HSE06", "net_spin_μB": 1, "structure": "One Cd lies 0.07 Å sideways from a site of Te, with 3 Mo at 2.79 and 2.81 (×2) Å.", "largest_moments_μB": ["Mo 0.76", "Mo 0.76", "Mo -0.35", "Mo -0.25", "Mo -0.08", "Mo -0.08"], "Bader_charges_e": ["Cd +0.23"], "one_electron_levels_in_the_gap_eV": {"HSE06": ["0.23: up, filled, 61% on Mo, 32% on Te, 6% on Cd", "0.47: up, filled, 63% on Mo, 27% on Te, 10% on Cd", "0.56: down, filled, 62% on Mo, 26% on Te, 11% on Cd", "1.51: down, empty, 65% on Mo, 27% on Te, 9% on Cd"], "r²SCAN+rVV10 with spin–orbit coupling": ["0.23: filled", "0.37: filled", "0.47: filled", "0.97: empty"]}, "charge_correction_eV": 0.62, "nearest_atoms": ["Cd 0.00 0.00 1.74", "Mo 0.00 -2.10 -0.09", "Mo 1.78 1.18 -0.09", "Mo -1.78 1.18 -0.09", "Te 3.44 0.07 1.75", "Te -1.74 -2.97 1.77", "Te -3.44 0.07 1.75", "Te 1.74 -2.97 1.78", "Te 1.71 3.12 1.77", "Te -1.71 3.12 1.77", "Te 0.00 0.06 -1.77"], "next_states_found": [{"higher_by_eV": {"HSE06": 0.22}, "net_spin_μB": 3, "structure": "One Cd lies 0.44 Å outwards from a site of Te, with 3 Mo at 3.05 Å."}]}], "lowest_neutral_shapes_of_the_search": [{"method": "r²SCAN+rVV10, roughly, in the small cell", "above_the_lowest_eV": 0.0, "net_spin_μB": 2, "structure": "One Cd lies on a site of Te, with 3 Mo at 2.83 Å."}, {"method": "r²SCAN+rVV10, roughly, in the small cell", "above_the_lowest_eV": 0.84, "net_spin_μB": 4, "structure": "One Cd lies 0.08 Å inwards and 0.15 Å sideways from a site of Te, with 3 Mo at 2.82 and 2.88 (×2) Å and 2 Te at 3.34 and 3.36 Å."}, {"method": "r²SCAN+rVV10, roughly, in the small cell", "above_the_lowest_eV": 2.04, "net_spin_μB": 0, "structure": "One Mo lies 0.34 Å along the normal and 1.32 Å sideways from a site of Mo, with 2 Mo at 2.61 and 2.77 Å, 6 Te at 2.71 (×2), 2.72, 2.91, 3.06 and 3.29 Å and 1 Cd at 2.78 Å. From it, that site's other neighbours are 1 Te at 4.29 Å. One Cd lies 0.40 Å outwards and 0.39 Å sideways from a site of Te, with 3 Mo at 2.78, 2.86 and 2.99 Å and 2 Te at 3.14 and 3.34 Å. Those two sites are 2.72 Å apart."}], "run_times": ["r²SCAN+rVV10 single point in our DFT code (36 atoms): 14 s on 4 vCPUs (AMD EPYC).", "r²SCAN+rVV10 rough relaxations of the search, up to eight in turn, in our DFT code, 20 runs (36 atoms): 35 to 1,312 s each on 4 vCPUs (AMD EPYC 9755).", "relaxations with a learned potential, and not DFT (36 atoms): 7 s on one shared H100.", "r²SCAN+rVV10 single point in our DFT code, 7 runs (108 atoms): 43 to 297 s each on 16 vCPUs (AMD EPYC, AMD EPYC 9755, Intel Xeon 6975P-C).", "r²SCAN+rVV10 relaxation in our DFT code, 10 runs (108 atoms): 138 to 808 s each on 16 vCPUs (AMD EPYC 9755).", "HSE06 single point in our DFT code (108 atoms): 14 s on one H100.", "HSE06 relaxation in our DFT code, 14 runs (108 atoms): 13 to 40 s each on one H100.", "HSE06 search for a lower electronic state in our DFT code, 5 runs (108 atoms): 51 to 115 s each on one H100.", "r²SCAN+rVV10 search for a lower electronic state in our DFT code, 6 runs (108 atoms): 752 to 2,463 s each on 16 vCPUs (AMD EPYC 9755).", "screened hybrid single point in our DFT code (108 atoms): 31 s on one H200.", "screened hybrid single point with a search for a lower electronic state in our DFT code, 5 runs (108 atoms): 53 to 161 s each on one H100.", "rev-vdW-DF2 single point in our DFT code (108 atoms): 26 s on 16 vCPUs (AMD EPYC).", "rev-vdW-DF2 relaxation with a search for a lower electronic state in our DFT code, 5 runs (108 atoms): 163 to 552 s each on 16 vCPUs (AMD EPYC 9755).", "r²SCAN+rVV10 spin–orbit single point in our DFT code (108 atoms): 15 s on one H200.", "r²SCAN+rVV10 spin–orbit single point with a search for a lower electronic state in our DFT code, 5 runs (108 atoms): 24 to 77 s each on one H100."]}